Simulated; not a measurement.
{"formula": "Y4MgAuZn2", "space_group": "R-3m", "property": "plasma frequency and Fermi velocity", "method": {"name": "r²SCAN", "program": "The DFT code and BoltzTraP2 26.3.1", "known_error": "In our tests on 28 metals, its plasma frequencies missed the measured ones by 13% in the median and were mostly too high, most of all in the magnets Fe and FeSn, at 1.7 and 2.6 times the measured."}, "notes": ["BoltzTraP2 interpolated the bands from 826 irreducible k-points. The sums over the Fermi surface are at 300 K, without spin–orbit coupling. The plasma frequency is Drude's, unscreened. All electrons are taken to have one mean free path λ, which isn't calculated. Correlations that make electrons heavier are left out."], "values": {"plasma_frequency_eV": 3.31, "rms_fermi_velocity_1e5_m_per_s": 3.9, "resistivity_times_mean_free_path_1e-16_ohm_m2": 18.7, "lowest_plasma_frequency_eV": 3.29, "highest_plasma_frequency_eV": 3.34, "resistivity_times_mean_free_path_along_best_axis_1e-16_ohm_m2": 18.3, "resistivity_times_mean_free_path_along_worst_axis_1e-16_ohm_m2": 18.9}, "structure": {"cell": {"a": 5.124, "c": 25.124}, "sites": [["Y", "6c", 0, 0, 0.1297], ["Y", "6c", 0, 0, 0.3816], ["Mg", "3a", 0, 0, 0], ["Au", "3b", 0, 0, 0.5], ["Zn", "6c", 0, 0, 0.2605]], "relaxed_in": "r²SCAN", "starting_structure": "a calculated one from the Alexandria database"}, "ground_state": {"method": "r²SCAN", "program": "dft", "energy_above_hull_meV_per_atom": 26, "magnetic_order": "none"}, "notes_on_the_results": {"notes": ["The plasma frequency is 3.29 eV in the ab plane and 3.34 along c, with a root mean square of 3.31. On their own k-mesh, these sums have 0.66 states per eV and atom at the Fermi level.", "The resistivity times λ is 18.9 × 10⁻¹⁶ Ω m² in the ab plane and 18.3 along c, with a harmonic mean of 18.7."]}, "run_times": {"this_property": ["r²SCAN single point with band energies (8 atoms, 256 k-points, bands at 58 k-points): 14 s on 4 vCPUs (AMD EPYC).", "r²SCAN single point with band energies, 6 runs (8 atoms, 256 k-points): from 7 s (bands at 290 k-points) to 18 s (bands at 826 k-points) on 16 vCPUs (AMD EPYC), summing to 67 s.", "BoltzTraP2, band interpolation and Boltzmann transport, 4 runs (8 atoms): from 3 s (7 bands, 58 irreducible k-points) to 6 s (7 bands, 826 irreducible k-points) on 4 vCPUs (Intel Xeon), summing to 15 s.", "Together these used 20 vCPU-minutes."]}}